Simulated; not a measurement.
{"formula": "InB3O6", "space_group": "C2", "property": "Seebeck coefficient against doping and temperature", "of": {"carriers": "holes"}, "method": {"name": "Boltzmann equation at a constant relaxation time, on r²SCAN's bands with spin–orbit coupling", "program": "The DFT code and BoltzTraP2 26.3.1", "known_error": "In our only tests with gaps over 1 eV in r²SCAN, on three oxides and TiCoSb, whose gaps reach 2.2 eV, it fell short of all 14 measured coefficients, typically by a third."}, "notes": ["BoltzTraP2 interpolated the bands from 205 k-points that symmetry leaves distinct, and misses further points near the edges by about 1 meV.", "Each mass is that of one parabolic band with as many holes and the same conductivity or Seebeck coefficient.", "The values without an axis are for grains of all orientations side by side. In so low a symmetry the axes are the conductivity's principal ones, which are found anew at each doping and temperature.", "While one sign of carrier conducts, the coefficient depends on how the relaxation time changes with energy, and not on its length. The second set of values has scattering in proportion to the density of states, which in doped crystals missed measurements by more, nearly always falling short, and sometimes had the wrong sign.", "Doping only moves the Fermi level in the static crystal's bands, which is crude at 10²¹ per cm³. Phonon drag and polarons are left out, and whether the crystal can be so doped or so heated isn't calculated.", "The remaining notes are on the crystal's structure and ground state.", "The gap in r²SCAN is typically 20 to 30% too narrow, by our tests."], "caution": "Some of these results are doubtful; see the notes after them.", "structure": {"cell": {"a": 6.169, "b": 5.973, "c": 6.522, "beta": 93.1}, "sites": [["In", "2a", 0, 0, 0], ["B", "2b", 0, 0.9042, 0.5], ["B", "4c", 0.2184, 0.2054, 0.7054], ["O", "4c", 0.0514, 0.0472, 0.6829], ["O", "4c", 0.1851, 0.7701, 0.4622], ["O", "4c", 0.2475, 0.7648, 0.0918]], "relaxed_in": "r²SCAN", "starting_structure": "a calculated one, made by putting other elements into a structure from the Materials Project or the Crystallography Open Database and relaxing it with the learned potential PET-OMat"}, "values": {"net_doping_per_cm3": [1e+18, 1e+19, 1e+20, 1e+21], "seebeck_coefficient_microvolt_per_K": {"300 K": [635, 437, 245, 87], "600 K": [731, 533, 336, 153], "900 K": [792, 594, 397, 207]}, "seebeck_coefficient_with_scattering_by_density_of_states_microvolt_per_K": {"300 K": [572, 375, 186, 34], "600 K": [668, 470, 274, 92], "900 K": [733, 535, 338, 149]}, "seebeck_coefficient_by_axis_microvolt_per_K": {"best conducting": {"300 K": [638, 440, 248, 88], "600 K": [726, 528, 331, 143], "900 K": [774, 575, 377, 182]}, "second": {"300 K": [635, 437, 245, 86], "600 K": [736, 538, 341, 161], "900 K": [808, 609, 412, 225]}, "third": {"300 K": [627, 429, 237, 84], "600 K": [737, 538, 343, 168], "900 K": [817, 619, 422, 237]}}, "conductivity_over_relaxation_time_1e18_per_ohm_m_s": {"300 K": [0.009, 0.09, 0.88, 7.2], "600 K": [0.0061, 0.061, 0.6, 4.9], "900 K": [0.0039, 0.039, 0.39, 3.4]}, "conductivity_over_relaxation_time_by_axis_1e18_per_ohm_m_s": {"best conducting": {"300 K": [0.014, 0.14, 1.4, 12], "600 K": [0.0098, 0.098, 0.96, 7.8], "900 K": [0.006, 0.06, 0.59, 5.0]}, "second": {"300 K": [0.0069, 0.069, 0.68, 5.5], "600 K": [0.0047, 0.047, 0.46, 3.8], "900 K": [0.0032, 0.032, 0.31, 2.8]}, "third": {"300 K": [0.0058, 0.057, 0.55, 4.2], "600 K": [0.0038, 0.038, 0.37, 3.0], "900 K": [0.0026, 0.026, 0.26, 2.3]}}, "fermi_level_below_the_valence_band_top_eV": {"300 K": [-0.13, -0.07, 0.0, 0.1], "600 K": [-0.32, -0.2, -0.08, 0.06], "900 K": [-0.55, -0.38, -0.2, -0.01]}, "conductivity_mass_in_electron_masses": {"300 K": [3.1, 3.1, 3.2, 3.9], "600 K": [4.6, 4.6, 4.7, 5.8], "900 K": [7.2, 7.2, 7.3, 8.3]}, "seebeck_mass_in_electron_masses": {"300 K": [3.0, 3.0, 3.0, 3.0], "600 K": [3.1, 3.1, 3.1, 3.1], "900 K": [3.4, 3.4, 3.4, 3.4]}, "highest_power_factor_over_relaxation_time_1e10_W_per_m_K2_s": {"300 K": 6.7, "600 K": 12, "900 K": 14}, "doping_at_that_power_factor_per_cm3": {"300 K": 4e+20, "600 K": 7e+20, "900 K": 1e+21}, "seebeck_coefficient_at_that_power_factor_microvolt_per_K": {"300 K": 148, "600 K": 178, "900 K": 207}, "gap_of_these_bands_eV": 4.14}, "ground_state": {"method": "r²SCAN", "program": "dft", "energy_above_hull_meV_per_atom": 43, "magnetic_order": "none"}, "notes_on_the_results": {"notes": ["The bands have a gap of 4.14 eV, against a gap of 4.13 eV without spin–orbit coupling.", "Within 0.3 eV of their top, the valence bands have maxima at the zone-boundary point k = (1, 0, 0) (one valley) and at the zone-boundary point k = (1, 0, 0) (one valley, 0.20 eV lower). Here k is in the reciprocal axes of the conventional cell. Valleys with a barrier of under 15 meV between them count as one.", "The highest power factor is sought among the dopings of 10¹⁷ to 10²¹ per cm³ that give the coefficient the carriers' own sign, and leave the Fermi level within 0.5 eV of the gap. At 900 K it is still rising at one of those limits."]}, "run_times": {"this_property": ["r²SCAN+SOC single point with band energies, 3 runs (10 atoms, 72 k-points): from 6 s (bands at 31 k-points) to 20 s (bands at 119 k-points) on 16 vCPUs (Intel Xeon), summing to 45 s.", "BoltzTraP2, band interpolation and Boltzmann transport (10 atoms, 14 bands, 205 irreducible k-points): 8 s on 4 vCPUs (AMD EPYC).", "BoltzTraP2, band interpolation and search for valleys (10 atoms, 14 bands, 205 irreducible k-points): 4 s on 4 vCPUs (AMD EPYC).", "Together these used 13 vCPU-minutes."]}}